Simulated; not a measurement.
{"formula": "CoNiGa2", "space_group": "P4/mmm", "property": "Bader charges", "method": {"name": "r²SCAN, with Bader's analysis of the density", "program": "our DFT code", "known_error": "In our tests on over 100 crystals, our DFT code's and VASP's mean charges of an element differed by 0.01 e in the median, and by about 0.3 e at most, in perchlorates, where our DFT code's match a calculation with all the electrons."}, "notes": ["A Bader charge is not an oxidation state: in a salt it's usually smaller, and in an alloy it also counts how the atoms share the space.", "Our own script averages the atoms' charges, and gives any maximum of the density on a bond between two like atoms of a non-metal or metalloid to those atoms.", "Electrons between the atoms, as in an electride, count as an atom's unless the density has a maximum there.", "The remaining notes are on the crystal's structure and ground state.", "r²SCAN puts the magnetic metals Cr, Fe and Co too low in energy beside many of their compounds, so one that has been made can seem unstable, most of all where that element is among its competing phases.", "r²SCAN can give a metal moments that are too large, or that the real one lacks, and can choose the wrong order."], "structure": {"cell": {"a": 2.894, "c": 5.647}, "sites": [["Co", "1a", 0, 0, 0], ["Ni", "1b", 0, 0, 0.5], ["Ga", "2h", 0.5, 0.5, 0.2457]], "relaxed_in": "r²SCAN", "starting_structure": "a calculated one from the Materials Project"}, "values": {"mean_charges_e": {"Co": -0.32, "Ni": -0.34, "Ga": 0.33}, "mean_basin_volumes_Å3": {"Co": 11.9, "Ni": 12.1, "Ga": 11.7}}, "ground_state": {"method": "r²SCAN", "program": "our DFT code", "energy_above_hull_meV_per_atom": 35, "magnetic_order": "ferromagnetic"}, "run_times": {"this_property": ["Our DFT code, r²SCAN single point with Bader charges (4 atoms, 4,608 k-points, spin-polarised): 2.2 min on 4 vCPUs (Intel Xeon)."]}}